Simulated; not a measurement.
{"formula": "K2Zn3AlF12", "space_group": "R-3m", "property": "orbital make-up of the electronic states", "method": {"name": "r²SCAN, with Löwdin's projections of the states", "program": "our DFT code", "known_error": "In our tests on 61 crystals, our DFT code and VASP agreed within 0.05 eV on a centre and 1 point on a share nine times in ten, but another choice of orbitals often changes a share by 10 to 60% of itself, and typically moves a centre by 0.1 eV, or by 0.3 for an early metal's d and 0.7 for a metal's p."}, "notes": ["Our DFT code projects the states on free atoms' orbitals, made orthogonal by Löwdin's method, and our own script averages over energy, so counts and shares are approximate.", "A shell's centre is the mean energy of the middle 80% of its filled states, over all its element's atoms, and its marks are the means around their 10% and 90% points. Its count includes its share of the bonds, so a formally empty shell has one too.", "What a shell has below the lowest energy that is counted, as in the 2s bands of N, O and F, is left out, so its count can be short.", "In our tests against measurement (in arXiv:1505.05245 and arXiv:2007.11150), r²SCAN put the d states of Zn and Cd 1.6 to 3.2 eV too high.", "Energies are from the Fermi level, and states are counted down to −12 eV, or −17 for K 3p and Zn 3d. A shell may have gaps between its marks, so its centre is a mean and needn't be a level. Weight in a distant band can pull a mark far out, and the centre too.", "Densities of states are of both spins, and are converged to about 5%, except beside narrow peaks and in dips. Those at the Fermi level are averaged over about 0.1 eV, so beside a steep edge they take in its tail.", "The empty d shell of K isn't projected on, though those of Ca, Sr and Ba are. So the other atoms' figures take in part of that weight, and can read up to about a fifth higher than they would beside one of those three.", "The rest of the states lies in shells that aren't named, such as most elements' outer s, or in no orbital, as between the atoms. Most metals' empty p shells aren't projected on, so their neighbours' counts and shares take in part of that weight.", "The remaining notes are on the crystal's structure and ground state.", "Without a U, r²SCAN can turn an insulating oxide or halide with moments into a metal.", "r²SCAN can give a metal moments that are too large, or that the real one lacks, and can choose the wrong order."], "caution": "The crystal's structure or ground state is in some doubt; see the notes after the results.", "structure": {"cell": {"a": 7.129, "c": 17.664}, "sites": [["K", "6c", 0, 0, 0.3426], ["Zn", "9d", 0.5, 0, 0.5], ["Al", "3a", 0, 0, 0], ["F", "18h", 0.1211, 0.8789, 0.9433], ["F", "18h", 0.1289, 0.8711, 0.198]], "relaxed_in": "r²SCAN", "starting_structure": "a calculated one from the Alexandria database"}, "values": {"filled_shells": {"K 3p": {"electrons_per_atom": 6.0, "centre_eV": -10.93, "lower_mark_eV": -11.0, "upper_mark_eV": -10.9}, "Zn 3d": {"electrons_per_atom": 9.8, "centre_eV": -3.59, "lower_mark_eV": -5.1, "upper_mark_eV": -1.1}, "Al 3p": {"electrons_per_atom": 0.5, "centre_eV": -3.76, "lower_mark_eV": -5.2, "upper_mark_eV": -2.0}, "F 2p": {"electrons_per_atom": 5.7, "centre_eV": -2.5, "lower_mark_eV": -4.9, "upper_mark_eV": -0.9}}, "states_at_the_fermi_level_per_eV_per_atom": 0.1, "mean_states_per_eV_per_atom_in_ranges_from_the_fermi_level": {"−1.5 to 0 eV": 0.73, "−0.3 to 0 eV": 0.28, "0 to 0.3 eV": 0.12, "0 to 1.5 eV": 0.037}, "shares_at_the_fermi_level_percent": {"F 2p": 63, "Zn 3d": 36, "the rest": 1}, "states_at_the_fermi_level_per_eV_per_atom_of_its_element": {"Zn 3d": 0.22, "Al 3p": 0.0, "F 2p": 0.098}}, "ground_state": {"method": "r²SCAN", "program": "our DFT code", "energy_above_hull_meV_per_atom": 22, "magnetic_order": "ferromagnetic", "kind_of_order_is_decided_in_this_method": false}, "notes_on_the_results": {"notes": ["Within 1.5 eV of the Fermi level the density of states, per eV and atom and averaged over about 0.1 eV, is highest (1.75) at the lower end of that range. Within 1.5 eV of the Fermi level it is lowest (0.000) at the upper end of that range.", "The remaining notes are on the crystal's structure and ground state.", "The crystal's relaxation moved far from the starting structure.", "The magnetic order is undecided, since a rougher run with opposed spins, which are slight within the atomic spheres, ended near or below parallel spins and wasn't followed up."]}, "run_times": {"this_property": ["Our DFT code, r²SCAN single point with density of states (18 atoms, 6×6×6 k-mesh, 11×11×11 k-mesh for the density of states, spin-polarised): 87 s on 16 vCPUs (Intel Xeon)."]}}